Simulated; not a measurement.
{"series": "Cd on In's site in different crystals, at a charge of −1, as a scatterer of heat", "what_changes": "the host, in order of its own conductivity", "about": "These values are gathered from the members' own records, and the series may have further members that aren't given here. A pair of members is compared in the methods that have both. The methods disagree on it if two put it in opposite orders, each by more than any stated margin, and it's otherwise too close to tell if one is within that margin. Signs are counted likewise. A percentage is null where the mean size is within the margin. Agreement between methods doesn't show that they're right.", "quantities": [{"quantity": "the thermal resistivity that 1e20 defects per cm³ add at 300 K, in m K/kW", "methods_and_checks": ["Each value is from VASP's force constants in that method, our T-matrix for one defect, and phono3py's Boltzmann equation, with our own sum over the three lowest branches. HSE06 and PBEsol take part of their force constants from r²SCAN, so the three aren't independent. Scattering by free carriers is left out, and for dopants that give them the measured added resistivity is typically four times r²SCAN's. For other impurities r²SCAN's is typically off by a factor of 1.6, either way. Both missed our pass mark of 1.5. Defects nearly always lower the conductivity, so the tally of signs says little here."], "members": [{"member": "In2O3", "note": "It's at 24d (0.2838, 0, 0.25).", "r²SCAN": 3.06, "HSE06": 2.92, "PBEsol": 3.24}, {"member": "InAs", "r²SCAN": 8.14, "HSE06": 6.84, "PBEsol": 8.11}, {"member": "InP", "r²SCAN": 6.82, "HSE06": 6.07, "PBEsol": 6.29}], "agreement": {"all methods": {"on_each_member's_sign": {"agree": 3, "disagree": 0}, "on_each_pair's_order": {"agree": 3, "disagree": 0}}, "HSE06 against r²SCAN": {"on_each_member's_sign": {"agree": 3, "disagree": 0}, "on_each_pair's_order": {"agree": 3, "disagree": 0}, "mean_difference": -0.73, "mean_absolute_difference_as_percent_of_the_mean_size": 12.2, "mean_absolute_difference_in_changes_between_members_as_percent_of_their_mean_size": 22.8}, "PBEsol against r²SCAN": {"on_each_member's_sign": {"agree": 3, "disagree": 0}, "on_each_pair's_order": {"agree": 3, "disagree": 0}, "mean_difference": -0.127, "mean_absolute_difference_as_percent_of_the_mean_size": 4.1, "mean_absolute_difference_in_changes_between_members_as_percent_of_their_mean_size": 14.0}}}, {"quantity": "the fall in the conductivity, as a mean over directions, at 300 K with 1e20 defects per cm³, in per cent", "methods_and_checks": ["Each value is from VASP's force constants in that method, our T-matrix for one defect, and phono3py's Boltzmann equation, with our own sum over the three lowest branches. HSE06 and PBEsol take part of their force constants from r²SCAN, so the three aren't independent. Scattering by free carriers is left out, and for dopants that give them the measured added resistivity is typically four times r²SCAN's. For other impurities r²SCAN's is typically off by a factor of 1.6, either way. Both missed our pass mark of 1.5. Defects nearly always lower the conductivity, so the tally of signs says little here."], "members": [{"member": "In2O3", "note": "It's at 24d (0.2838, 0, 0.25).", "r²SCAN": 3.8, "HSE06": 3.5, "PBEsol": 3.8}, {"member": "InAs", "r²SCAN": 17.1, "HSE06": 16.3, "PBEsol": 14.9}, {"member": "InP", "r²SCAN": 30.2, "HSE06": 29.9, "PBEsol": 24.8}], "agreement": {"margin": 1.0, "all methods": {"on_each_member's_sign": {"agree": 3, "disagree": 0}, "on_each_pair's_order": {"agree": 3, "disagree": 0}}, "HSE06 against r²SCAN": {"on_each_member's_sign": {"agree": 3, "disagree": 0}, "on_each_pair's_order": {"agree": 3, "disagree": 0}, "mean_difference": -0.467, "mean_absolute_difference_as_percent_of_the_mean_size": 2.7, "mean_absolute_difference_in_changes_between_members_as_percent_of_their_mean_size": 1.9}, "PBEsol against r²SCAN": {"on_each_member's_sign": {"agree": 3, "disagree": 0}, "on_each_pair's_order": {"agree": 3, "disagree": 0}, "mean_difference": -2.53, "mean_absolute_difference_as_percent_of_the_mean_size": 14.9, "mean_absolute_difference_in_changes_between_members_as_percent_of_their_mean_size": 20.5}}}, {"quantity": "the guest's mean stiffness against being moved alone, as a change in per cent from that of the atom that it replaces", "methods_and_checks": ["Each value is from VASP's force constants in that method, our T-matrix for one defect, and phono3py's Boltzmann equation, with our own sum over the three lowest branches. HSE06 and PBEsol take part of their force constants from r²SCAN, so the three aren't independent. Scattering by free carriers is left out, and for dopants that give them the measured added resistivity is typically four times r²SCAN's. For other impurities r²SCAN's is typically off by a factor of 1.6, either way. Both missed our pass mark of 1.5."], "members": [{"member": "In2O3", "note": "It's at 24d (0.2838, 0, 0.25).", "r²SCAN": -34.0, "HSE06": -36.0, "PBEsol": -35.0}, {"member": "InAs", "r²SCAN": -29.0, "HSE06": -30.0, "PBEsol": -26.0}, {"member": "InP", "r²SCAN": -34.0, "HSE06": -34.0, "PBEsol": -30.0}], "agreement": {"margin": 2.0, "all methods": {"on_each_member's_sign": {"agree": 3, "disagree": 0}, "on_each_pair's_order": {"agree": 2, "disagree": 0, "too_close_to_tell": 1}}, "HSE06 against r²SCAN": {"on_each_member's_sign": {"agree": 3, "disagree": 0}, "on_each_pair's_order": {"agree": 2, "disagree": 0, "too_close_to_tell": 1}, "mean_difference": -1.0, "mean_absolute_difference_as_percent_of_the_mean_size": 3.1, "mean_absolute_difference_in_changes_between_members_as_percent_of_their_mean_size": 40.0}, "PBEsol against r²SCAN": {"on_each_member's_sign": {"agree": 3, "disagree": 0}, "on_each_pair's_order": {"agree": 2, "disagree": 0, "too_close_to_tell": 1}, "mean_difference": 2.0, "mean_absolute_difference_as_percent_of_the_mean_size": 8.2, "mean_absolute_difference_in_changes_between_members_as_percent_of_their_mean_size": 100.0}}}]}